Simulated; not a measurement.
{"formula": "Zr2Sb2S7", "space_group": "Imm2", "property": "Bader charges", "method": {"name": "r²SCAN+rVV10, with Bader's analysis of the density", "program": "our DFT code", "known_error": "In our tests on over 100 crystals, our DFT code's and VASP's mean charges of an element differed by 0.01 e in the median, and by about 0.3 e at most, in perchlorates, where our DFT code's match a calculation with all the electrons."}, "notes": ["Sites are numbered by element in the order of the structure's list, and are given only where an element's atoms differ by 0.05 e or more.", "A Bader charge is not an oxidation state: in a salt it's usually smaller, and in an alloy it also counts how the atoms share the space.", "Our own script averages the atoms' charges, and gives any maximum of the density on a bond between two like atoms of a non-metal or metalloid to those atoms.", "The values leave out spin–orbit coupling.", "The remaining notes are on the crystal's structure and ground state.", "Without spin–orbit coupling, a narrow gap in r²SCAN+rVV10 of a compound of Sb, Te, Hg or Tl can be too wide as well as too narrow."], "caution": "The crystal's structure or ground state is in some doubt; see the notes after the results.", "values": {"mean_charges_e": {"Zr": 2.12, "Sb": 1.22, "S": -0.95}, "charges_of_unlike_sites_e": {"S1": -1.04, "S2": -1.05, "S3": -0.77, "S4": -1.0}, "mean_basin_volumes_Å3": {"Zr": 12.8, "Sb": 26.9, "S": 26.4}}, "structure": {"cell": {"a": 3.691, "b": 13.596, "c": 11.234}, "sites": [["Zr", "2a", 0, 0, 0], ["Zr", "2b", 0, 0.5, 0.2041], ["Sb", "4d", 0, 0.216, 0.4916], ["S", "2a", 0, 0, 0.5397], ["S", "4d", 0, 0.1119, 0.8238], ["S", "4d", 0, 0.3076, 0.1375], ["S", "4d", 0, 0.3884, 0.586]], "relaxed_in": "r²SCAN+rVV10", "starting_structure": "a calculated one from the Alexandria database"}, "ground_state": {"method": "r²SCAN+rVV10", "program": "our DFT code", "energy_above_hull_meV_per_atom": 88, "magnetic_order": "none"}, "notes_on_the_results": {"notes": ["The basins leave out 6% of the cell, where the density is under 0.001 electrons per bohr³.", "The remaining notes are on the crystal's structure and ground state.", "The crystal's relaxation moved far from the starting structure."]}, "run_times": {"this_property": ["Our DFT code, r²SCAN+rVV10 single point with Bader charges (11 atoms, 160 k-points): 34 s on 4 vCPUs (AMD EPYC)."]}}